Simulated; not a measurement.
{"step": "SiBrCl3* → SiCl3* + Br*", "face": "C49-TiSi₂(021)", "about": "Part of a network of reactions for the thermal atomic layer deposition of TiSi2 on itself. The slab was cut from the crystal at rev-vdW-DF2's lattice (a = 3.537, b = 13.585, c = 3.572 Å), and is 8.6 Å thick, with its lowest 56% of atoms held and Si outermost. In rev-vdW-DF2 it had the lowest surface energy, by only 0.1%, of 34 endings of 9 low-index faces that aren't polar, each in its smallest cell, at chemical potentials midway between those of the film's equilibria with its two neighbouring solids. In rev-vdW-DF2's tests of this slab with Cl, CO and an adatom, a finer k-mesh than the energies' moved an energy of adsorption by up to 0.010 eV (0.7%), a wider cell (where the site was the same) by 0.01 eV (0.8%), and more held layers by 0.04 eV (3.3%), where the percentages are of those energies' mean size. By rev-vdW-DF2's static energies this ending would take up more Si even at the film's Si-poor limit, so a lone fragment here binds to a face that would probably be partly covered. The solid TiSi2 of a cycle's reactions is the usual form, against which this one's static energy is -0.015 eV an atom in rev-vdW-DF2. The film is taken to be this form of the crystal, though it may grow in another, or be amorphous.", "method": "Plane-wave PAW DFT in our DFT code. rev-vdW-DF2 made the structures and vibrations, from starts that learned potentials proposed, and r²SCAN+rVV10, optB88-vdW and RPBE are single points on those structures. optB88-vdW is close kin to rev-vdW-DF2, so their agreement shows little, and RPBE has no dispersion, so it binds large fragments too weakly. A star marks what is adsorbed. Each fragment is alone in its cell on a clean face, where a film that grows is crowded and rough. Energies are electronic, with no zero-point energy unless they say so. The slab is Ti30Si60, with its lowest 50 atoms held, in a cell of 1.36 nm² by 27.5 Å, with a dipole correction. Its k-mesh is 2×2 shifted for structures and 3×3 for energies, which are extrapolated from a Gaussian smearing of 0.2 eV. Each energy had a search for lower electronic states. rev-vdW-DF2's also tested for a magnet, and the other methods have spin only where it found one. Wavenumbers are with the slab held still, so by the reduced mass the stretch of a bond to one of its atoms is too low, by up to about half where that atom is much the lighter. Reactants and products are each at their lowest found, and apart, from runs that aren't among those timed here. For a metal complex that any cycle doses, a whole silane, H2, O2, O3 and N2O, that is only among the forms in which it lands from the gas. Free molecules and solids were relaxed in rev-vdW-DF2 too, in cells and meshes of their own, and each method has one cutoff for them and the slab. Atoms count as bonded within 1.22 times the sum of their covalent radii plus 0.1 Å, and hollows of different stacking aren't told apart.", "search": "The learned potential PET-MAD began 18 scans and 40 guesses with the bonds half made, and refined the lowest, which it also tried at 24 other places. Another learned potential climbed from 32 copies of the lowest tops. DFT tried 2 of the lowest paths, and a lower one may exist. Moves between sites and conformers are taken to be faster than the step. One calculator jumped between all these structures, which is the likely cause of any warning on its trajectory's energy.", "known_errors": ["Against 15 barriers of small molecules on Ru, Rh, Ir and NiAl, derived from measurements (three are those of functionals that match molecular beams, one of them RPBE), the mean absolute error was 0.41 eV (46% of the mean size) in rev-vdW-DF2, 0.50 (55%) in r²SCAN+rVV10, 0.35 (39%) in optB88-vdW and 0.16 (18%) in RPBE. On average rev-vdW-DF2 put the 7 from the gas 0.56 eV (77%) too low, the 5 splittings on the surface 0.29 eV (31%) too low and the 3 recombinations 0.28 eV (22%) too high. In rev-vdW-DF2, 29 differences between them of over 0.2 eV (0.87 on average) were 58% off, and 86% had the right sign. So rev-vdW-DF2 missed our pass mark (0.2 eV and 25%, with differences under 50% off and 85% right in sign). RPBE met it. Trends between faces are barely tested. No measured case had a halogen, a precursor or a large ligand, or was on Mo or a silicide.", "A random 162 steps were searched again on PET-MAD alone, about three times as hard and from another seed. In rev-vdW-DF2 its top was over 0.1 eV lower (about 14% of a typical barrier) in 24, and that much higher in 11. Only 10 of the lower ones were converged saddles that lead to the products, and those were at most 0.5 eV lower.", "As a test of the program alone, VASP made r²SCAN+rVV10 single points on the same structures for 1099 steps of smaller fragments without spin. Its barriers differed from our DFT code's by a mean 0.004 eV (0.6% of their mean size), and by at most 0.03."], "outcome": "The top is a saddle that was converged on DFT's forces, with a negative curvature along its mode. DFT relaxations from its two sides gave the structures before and after it. Those could stop at 0.05 eV/Å, so either may be a shelf and no true minimum. The saddle's mode hardly changes the reacting Si–Br distance, so it's mainly another motion, such as a turn, a slide or an approach to the slab.", "top_above_the_reactants_eV": {"rev-vdW-DF2": 0.5, "r²SCAN+rVV10": 0.6, "optB88-vdW": 0.54, "RPBE": 0.96, "range": "0.46 eV, 71% of their mean size (0.10 eV without RPBE)"}, "top_above_the_free_molecule_eV": {"rev-vdW-DF2": 0.12, "r²SCAN+rVV10": 0.21, "optB88-vdW": 0.04, "RPBE": 1.17, "range": "1.13 eV, 294% of their mean size (0.17 eV without RPBE)", "signs": "agree"}, "reaction_energy_eV": {"rev-vdW-DF2": -1.34, "r²SCAN+rVV10": -1.44, "optB88-vdW": -1.27, "RPBE": -0.76, "range": "0.68 eV, 57% of their mean size (0.17 eV without RPBE)", "signs": "agree"}, "rates": {"about": "By transition-state theory, at kT/h over the highest in free energy of the top and the two sides, with no tunnelling, diffusion or count of equivalent paths. Where two fragments meet, a constant is per site, and is to be multiplied by both coverages. The adsorbate's atoms vibrate harmonically on a rigid slab, with imaginary modes and those under 50 cm⁻¹ raised to that, which understates the entropy of what is loosely bound.", "°C": [200, 300, 400], "forward": {"rev-vdW-DF2_zero_point_change_to_the_top_eV": -0.02, "rev-vdW-DF2_prefactor_over_the_top_at_300_°C_per_s": "2.0e+12", "log10_rate_constant_per_s": {"rev-vdW-DF2": [7.2, 8.1, 8.7], "r²SCAN+rVV10": [6.1, 7.2, 8.0], "optB88-vdW": [6.8, 7.8, 8.5], "RPBE": [2.2, 4.0, 5.3], "range": [5.0, 4.1, 3.4], "range_without_RPBE": [1.1, 0.9, 0.7]}}, "backward": {"rev-vdW-DF2_zero_point_change_to_the_top_eV": -0.01, "rev-vdW-DF2_prefactor_over_the_top_at_300_°C_per_s": "2.9e+12", "log10_rate_constant_per_s": {"rev-vdW-DF2": [-7.1, -3.6, -1.2], "r²SCAN+rVV10": [-9.2, -5.4, -2.7], "optB88-vdW": [-6.7, -3.4, -1.0], "RPBE": [-5.8, -2.6, -0.4], "range": [3.4, 2.8, 2.3], "range_without_RPBE": [2.5, 2.0, 1.7]}}, "from_the_gas": {"about": "Of an ideal gas that is trapped at every collision, and then either leaves or takes this step, on 15 sites a nm².", "collisions_per_site_and_s_at_10_Pa": [5500.0, 5000.0, 4600.0], "log10_chance_per_collision": {"rev-vdW-DF2": [-5.9, -5.5, -5.2], "r²SCAN+rVV10": [-6.9, -6.3, -5.9], "optB88-vdW": [-5.1, -4.9, -4.6], "RPBE": [-17.1, -14.8, -13.1], "range": [12.0, 9.9, 8.5], "range_without_RPBE": [1.8, 1.4, 1.3]}}}, "in_rev-vdW-DF2": {"apart": {"SiBrCl3*": "no bond to the slab", "Br*": "Br to 1 Si and 1 Ti", "SiCl3*": "Si to 1 Si"}, "along_the_path": {"before": {"eV_against_the_top_on_the_structures_mesh": -0.49, "parting_Si2–Br5_Å": 2.21, "bonded": "no bond to the slab"}, "top": {"eV_against_the_top_on_the_structures_mesh": 0.0, "parting_Si2–Br5_Å": 2.25, "bonded": "Cl to 1 Ti"}, "after": {"eV_against_the_top_on_the_structures_mesh": -1.14, "parting_Si2–Br5_Å": 3.7, "bonded": "Cl to 1 Ti; Si to 1 Si; Br to 1 Si"}}, "at_the_top": {"bonds_to_the_slab_Å": {"Cl1–Ti(s)": [2.87]}, "own_bonds_Å": {"Cl1–Si2": 2.13, "Si2–Cl3": 2.08, "Si2–Cl4": 2.06, "Si2–Br5": 2.25}, "bader_charge_e": -0.25, "bader_charges_e": {"Cl1": -0.73, "Si2": 2.54, "Cl3": -0.71, "Cl4": -0.73, "Br5": -0.61}, "work_function_eV": {"clean": 4.95, "with_it": 5.18}, "d_band_centre_of_the_bonded_atoms_when_clean_eV": 1.01, "largest_move_of_a_slab_atom_Å": 0.13, "wavenumbers_cm-1": "99i 21 30 34 55 61 98 122 150 174 212 288 453 473 528", "structure_Å": "Cl1 0.00 0.00 1.93; Si2 -1.27 -1.55 2.68; Cl3 -0.98 -1.11 4.69; Cl4 -0.58 -3.49 2.59; Br5 -3.51 -1.38 2.56; Ti(s) 0.23 0.20 -0.92"}}, "notes": ["SiBrCl3* is taken as it lands from the gas, with no full bond from its Si to the slab. A form with one may be much lower, and may be the one in which it lands on another face.", "In RPBE the reactant lies above the free molecule at this structure, so that method's rates here mean little."], "run_times": ["a search for a fragment's poses with the learned potential PET-MAD (95 atoms): 496 s on 16 vCPUs (AMD EPYC).", "a search for a step's saddles with the learned potential PET-MAD (95 atoms): 1,732 s on 16 vCPUs (AMD EPYC).", "rev-vdW-DF2 search for a saddle and its ends in our DFT code, with the learned potential PET-MAD choosing the steps (95 atoms): 2,372 s on 16 vCPUs (Intel Xeon).", "rev-vdW-DF2 relaxation of a slab in our DFT code (90 atoms): 52 s on 16 vCPUs (Intel Xeon).", "rev-vdW-DF2 single point on a slab in our DFT code, with a search for lower electronic states, 3 runs (90 to 95 atoms): 22 to 363 s each on 16 vCPUs (AMD EPYC, Intel Xeon).", "r²SCAN+rVV10 single point on a slab in our DFT code, with a search for lower electronic states, 2 runs (90 to 95 atoms): 124 to 138 s each on 16 vCPUs (AMD EPYC).", "optB88-vdW single point on a slab in our DFT code, with a search for lower electronic states, 2 runs (90 to 95 atoms): 60 to 68 s each on 16 vCPUs (AMD EPYC, Intel Xeon).", "RPBE single point on a slab in our DFT code, with a search for lower electronic states, 2 runs (90 to 95 atoms): 38 to 43 s each on 16 vCPUs (AMD EPYC).", "searches for saddles and their ends with a learned potential, and not DFT (95 atoms): 16 s on one shared H100.", "rev-vdW-DF2 force constants of an adsorbate by finite differences in our DFT code (95 atoms): 914 s on 16 vCPUs (Intel Xeon)."]}